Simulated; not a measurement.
{"material": "Pnma TlF₃(101) on Fm-3m SrO(100)", "family": "junctions of semiconductors and insulators", "design": {"substrate": "SrO", "film": "TlF3", "fit": 1}, "method": "One abrupt interface between two stoichiometric slabs in vacuum, at 0 K, with the film strained to the substrate. Indices are on the axes of each space group's standard setting. Each crystal was relaxed beforehand in r²SCAN+rVV10 in VASP. The learned potential PET-MAD ranked its faces and endings, and with D3 chose the arrangement, and but for magnetic metals and some other magnets set the film's thinning and inner displacements and each slab's far face, which DFT holds as they are. r²SCAN+rVV10 in our DFT code (PAW, 480 eV, dipole correction) relaxed up to 6 Å on each side of the interface, and the same atoms of each slab alone, for up to three pairs of endings. The values are those of the pair with the highest work of separation less the cost of its two cuts, which is the potential's less what the bare slabs gain in DFT. Band edges are those of the unstrained bulk crystals in HSE06, plus any spin–orbit shift from r²SCAN in VASP, lined up by the atoms' potentials in each slab's middle, and followed to the interface along any field there.", "check_against_measurements": {"summary": "The valence offsets were compared with published measurements on 103 pairs, whatever face was measured, and the conduction offsets on 40, many of them derived from measured gaps. They were 0.91 and 0.93 eV off (root mean square). Half of the valence offsets were within 0.38 eV, but 19 missed by over 1 eV, and the worst by 3.9 eV. Sorted afterwards, those with a face that is said to be made neutral by a partly filled plane, or with a warning of a field, did no better than predicting no change, and those with a gap of over 6 eV were about 1.2 eV off. The work and the dipole are unchecked. About a fifth of the library was added after this comparison: most of its magnets, ordered alloys and semimetals, every crystal of over 24 atoms, and those with Pr, Nd or a noble gas.", "properties": {"valence offset": {"bar": "missed, with a mean error in a change of 0.92 eV, against a bar of 0.35 and 1.76 for predicting no change", "least_change_taken_as_resolved": "0.95 eV"}, "conduction offset": {"bar": "missed, with a mean error in a change of 0.70 eV, against a bar of 0.35 and 1.42 for predicting no change", "least_change_taken_as_resolved": "0.95 eV"}}}, "known_limit": "Our DFT code often warns that a k-mesh, which is shifted off Γ, lacks the crystal's symmetry. For 107 bulk crystals with that warning, the HSE06 gaps were within 0.1 eV of VASP's. Its effect on the slabs is untested.", "warnings": ["Nothing tests how far the two crystals would react in time, or whether this interface could be grown. Other faces, endings or oxygen contents can give very different values."], "caution": "Some of these results are doubtful; see the notes after them.", "substrate": {"formula": "SrO", "space_group": "Fm-3m", "lattice_lengths_A": [5.149, 5.149, 5.149], "face": "(100)", "cells_in_the_ending": 1, "outer_planes_before_relaxing": "SrO, SrO at 2.6 Å", "on_the_relaxed_bare_face": "each element's outermost atom lies at a depth of 0.0 Å for Sr and 0.1 Å for O", "hse06_gap_eV": 4.77, "r2scan_rvv10_gap_without_spin_orbit_coupling_eV": 3.75, "spin_orbit_coupling_included": true, "bare_ionisation_energy_eV": 4.81, "bare_electron_affinity_eV": 0.04}, "film": {"formula": "TlF3", "space_group": "Pnma", "lattice_lengths_A": [5.979, 6.957, 4.694], "face": "(101)", "cells_in_the_ending": 1, "outer_planes_before_relaxing": "F, F₃ at 1.0 Å, Tl at 1.5 Å, TlF₂ at 2.0 Å (the cut goes through a plane of F₂, and leaves it partly filled, with F)", "on_the_relaxed_bare_face": "each element's outermost atom lies at a depth of 0.0 Å for F and 1.4 Å for Tl", "note": "The lattice lengths are the unstrained crystal's, and the bare levels the strained film's.", "hse06_gap_eV": 3.24, "r2scan_rvv10_gap_without_spin_orbit_coupling_eV": 1.88, "spin_orbit_coupling_included": true, "bare_ionisation_energy_eV": 11.15, "bare_electron_affinity_eV": 7.91}, "fit": "1 cell of TlF₃(101) on 4 of SrO(100), with [10-1] along [011], in 53.0 Å² and 136 atoms; the film is strained by +4.7% and −4.2% in the plane and +0.1% along its normal", "values": {"valence_offset_eV": -3.36, "conduction_offset_eV": -4.89, "work_of_separation_J_per_m2": 1.36, "shortest_distance_across_A": 2.15, "interface_dipole_eV": 2.98, "alignment": "a broken gap (type III), with the lower conduction edge in TlF₃ and the higher valence edge in SrO"}, "standard_errors": {"valence_offset_eV": 0.2, "conduction_offset_eV": 0.2, "interface_dipole_eV": 0.2}, "definitions": {"valence_offset_eV": "The film's valence edge less the substrate's.", "conduction_offset_eV": "The film's conduction edge less the substrate's.", "work_of_separation_J_per_m2": "The energy to part the interface into two relaxed slabs, with the film still strained.", "shortest_distance_across_A": "The shortest distance between an atom of the substrate and one of the film.", "interface_dipole_eV": "How far joining raises the film's levels against the substrate's, from where a common vacuum level puts them.", "standard_errors": "Rough allowances for tied endings, a field in a slab, charge in r²SCAN's bands or a semimetal's gap on the k-mesh. They aren't statistical, and leave out the method's own error."}, "search": ["the learned potential PET-MAD, with D3's dispersion, relaxed 32 placings, and has a work of separation of 1.71 J/m² for this one", "SrO ends, before relaxing and in one cell of its face, in SrO, SrO at 2.6 Å", "TlF₃ ends, before relaxing and in one cell of its face, in F, F₃ at 1.0 Å, Tl at 1.5 Å, TlF₂ at 2.0 Å (the cut goes through a plane of F₂, and leaves it partly filled, with F)"], "other_endings": [], "bonding": "shortest distance across 2.15 Å (Tl–O, the film's atom first); contacts within 1.17 times their covalent radii and 0.7 Å of both atoms' shortest: Tl–O 1.9 per nm² at 2.15 Å, F–Sr 18.9 per nm² at 2.43–2.79 Å", "structure": {"cell_A": [[7.282, 0.0, 0.0], [0.0, 7.282, 0.0], [0.0, 0.0, 50.4]], "symbols": "Sr O Sr O Sr O Sr O Sr O Sr O Sr O Sr O Sr O Sr O Sr O Sr O Sr O Sr O Sr O Sr O Sr O Sr O Sr O Sr O Sr O Sr O Sr O Sr O Sr O Sr O Sr O Sr O F F F F Tl Tl F F F F Tl Tl F F F F F F F F Tl Tl F F F F Tl Tl F F F F F F F F Tl Tl F F F F Tl Tl F F F F F F F F Tl Tl F F F F Tl Tl F F F F F F F F Tl Tl F F F F Tl Tl F F F F", "substrate_atoms": 56, "positions_from_the_learned_potential_A": [[7.28, 0.0, 7.42], [1.82, 1.82, 7.49], [1.82, 1.82, 9.97], [7.28, 0.0, 9.97], [0.0, 0.0, 12.55], [1.82, 1.82, 12.55], [1.82, 1.82, 15.13], [0.0, 0.0, 15.13], [0.0, 0.0, 17.7], [1.82, 1.82, 17.7], [1.8, 1.82, 20.25], [7.25, 7.27, 20.19], [0.11, 0.07, 23.13], [1.81, 1.82, 22.57], [7.28, 3.64, 7.42], [1.82, 5.46, 7.49], [1.82, 5.46, 9.97], [7.28, 3.64, 9.97], [-0.0, 3.64, 12.55], [1.82, 5.46, 12.55], [1.82, 5.46, 15.13], [-0.0, 3.64, 15.13], [-0.0, 3.64, 17.7], [1.82, 5.46, 17.7], [1.81, 5.46, 20.25], [7.25, 3.66, 20.2], [0.13, 3.61, 23.11], [1.76, 5.48, 22.54], [3.64, 0.0, 7.42], [5.46, 1.82, 7.49], [5.46, 1.82, 9.97], [3.64, 0.0, 9.97], [3.64, -0.0, 12.55], [5.46, 1.82, 12.55], [5.46, 1.82, 15.13], [3.64, -0.0, 15.13], [3.64, -0.0, 17.7], [5.46, 1.82, 17.7], [5.47, 1.82, 20.35], [3.68, 7.26, 20.25], [3.54, 0.08, 22.98], [5.43, 1.81, 22.77], [3.64, 3.64, 7.42], [5.46, 5.46, 7.49], [5.46, 5.46, 9.97], [3.64, 3.64, 9.97], [3.64, 3.64, 12.55], [5.46, 5.46, 12.55], [5.46, 5.46, 15.13], [3.64, 3.64, 15.13], [3.64, 3.64, 17.7], [5.46, 5.46, 17.7], [5.48, 5.46, 20.32], [3.68, 3.66, 20.25], [3.54, 3.54, 23.02], [5.58, 5.46, 23.3], [3.31, 1.84, 42.98], [7.02, 1.86, 42.48], [5.29, 7.0, 42.23], [5.31, 4.01, 42.23], [1.59, 1.87, 41.56], [4.93, 1.86, 41.51], [0.71, 6.76, 41.31], [0.76, 4.22, 41.31], [3.05, 0.4, 40.86], [3.09, 3.27, 40.84], [6.09, 5.5, 40.9], [2.15, 5.52, 40.25], [5.8, 0.58, 39.88], [5.81, 3.13, 39.87], [4.22, 5.49, 39.76], [0.91, 1.85, 39.47], [7.2, 5.5, 38.99], [3.84, 1.86, 38.59], [2.32, 6.82, 38.42], [2.3, 4.18, 38.44], [5.87, 1.86, 38.02], [1.96, 1.86, 37.56], [5.14, 6.78, 37.41], [5.13, 4.17, 37.38], [0.19, 0.54, 37.27], [0.19, 3.18, 37.25], [3.35, 5.49, 37.02], [6.72, 5.48, 36.66], [3.0, 0.56, 36.14], [2.91, 3.2, 36.12], [1.47, 5.54, 35.99], [5.39, 1.83, 35.81], [4.43, 5.51, 35.13], [1.06, 1.8, 34.95], [6.81, 6.77, 34.8], [6.89, 4.14, 34.81], [3.09, 1.85, 34.28], [6.46, 1.85, 33.91], [2.35, 6.8, 33.66], [2.35, 4.15, 33.67], [4.69, 0.54, 33.58], [4.69, 3.18, 33.56], [0.57, 5.49, 33.33], [3.95, 5.48, 32.96], [0.23, 0.56, 32.45], [0.14, 3.2, 32.42], [5.98, 5.54, 32.3], [2.61, 1.83, 32.12], [1.66, 5.51, 31.43], [5.57, 1.8, 31.26], [4.03, 6.77, 31.1], [4.11, 4.14, 31.12], [0.31, 1.85, 30.59], [3.69, 1.85, 30.22], [6.83, 6.82, 29.91], [6.82, 4.14, 29.89], [1.9, 0.54, 29.83], [1.9, 3.18, 29.82], [5.07, 5.49, 29.65], [1.2, 5.48, 29.37], [4.7, 0.48, 28.76], [4.65, 3.2, 28.74], [3.18, 5.52, 28.41], [7.0, 1.89, 28.21], [5.89, 5.45, 27.55], [2.85, 1.76, 27.53], [1.03, 6.88, 27.52], [1.18, 4.17, 27.44], [5.02, 1.82, 26.98], [1.04, 1.93, 26.48], [4.15, 7.12, 26.12], [4.17, 3.64, 26.01], [6.53, 0.64, 25.73], [6.57, 3.14, 25.67], [2.23, 5.65, 26.24], [5.57, 5.41, 25.45], [1.87, 0.44, 25.03], [1.84, 3.29, 24.97], [0.44, 5.52, 24.95], [3.36, 5.45, 24.52]], "relaxed_positions_A": [[7.28, 0.0, 7.42], [1.82, 1.82, 7.49], [1.82, 1.82, 9.97], [7.28, 0.0, 9.97], [0.0, 0.0, 12.55], [1.82, 1.82, 12.55], [1.82, 1.82, 15.13], [0.0, 0.0, 15.13], [0.0, 0.0, 17.7], [1.82, 1.82, 17.7], [1.8, 1.82, 20.23], [7.25, 7.27, 20.26], [0.11, 0.07, 23.09], [1.81, 1.82, 22.57], [7.28, 3.64, 7.42], [1.82, 5.46, 7.49], [1.82, 5.46, 9.97], [7.28, 3.64, 9.97], [0.0, 3.64, 12.55], [1.82, 5.46, 12.55], [1.82, 5.46, 15.13], [0.0, 3.64, 15.13], [0.0, 3.64, 17.7], [1.82, 5.46, 17.7], [1.82, 5.46, 20.22], [7.25, 3.66, 20.26], [0.12, 3.6, 23.07], [1.75, 5.47, 22.51], [3.64, 0.0, 7.42], [5.46, 1.82, 7.49], [5.46, 1.82, 9.97], [3.64, 0.0, 9.97], [3.64, 0.0, 12.55], [5.46, 1.82, 12.55], [5.46, 1.82, 15.13], [3.64, 0.0, 15.13], [3.64, 0.0, 17.7], [5.46, 1.82, 17.7], [5.48, 1.82, 20.33], [3.68, 7.26, 20.3], [3.55, 0.08, 22.93], [5.42, 1.82, 22.78], [3.64, 3.64, 7.42], [5.46, 5.46, 7.49], [5.46, 5.46, 9.97], [3.64, 3.64, 9.97], [3.64, 3.64, 12.55], [5.46, 5.46, 12.55], [5.46, 5.46, 15.13], [3.64, 3.64, 15.13], [3.64, 3.64, 17.7], [5.46, 5.46, 17.7], [5.48, 5.46, 20.31], [3.68, 3.66, 20.3], [3.55, 3.54, 22.97], [5.59, 5.46, 23.25], [3.24, 1.84, 42.92], [6.96, 1.86, 42.42], [5.23, 7.0, 42.17], [5.25, 4.0, 42.18], [1.52, 1.87, 41.5], [4.87, 1.86, 41.45], [0.65, 6.76, 41.26], [0.69, 4.22, 41.25], [2.98, 0.39, 40.8], [3.03, 3.27, 40.78], [6.03, 5.5, 40.84], [2.09, 5.52, 40.19], [5.73, 0.58, 39.82], [5.75, 3.13, 39.82], [4.15, 5.48, 39.7], [0.85, 1.85, 39.41], [7.14, 5.5, 38.93], [3.77, 1.86, 38.53], [2.26, 6.82, 38.37], [2.24, 4.18, 38.38], [5.81, 1.85, 37.96], [1.89, 1.86, 37.51], [5.08, 6.78, 37.35], [5.06, 4.17, 37.33], [0.12, 0.54, 37.21], [0.12, 3.18, 37.19], [3.29, 5.49, 36.97], [6.66, 5.48, 36.6], [2.94, 0.56, 36.09], [2.85, 3.2, 36.06], [1.41, 5.54, 35.94], [5.33, 1.83, 35.76], [4.37, 5.51, 35.07], [1.0, 1.79, 34.89], [6.74, 6.77, 34.74], [6.83, 4.14, 34.76], [3.03, 1.85, 34.23], [6.4, 1.85, 33.86], [2.28, 6.8, 33.6], [2.29, 4.15, 33.62], [4.63, 0.54, 33.52], [4.63, 3.18, 33.5], [0.51, 5.49, 33.27], [3.88, 5.48, 32.91], [0.16, 0.56, 32.39], [0.07, 3.2, 32.37], [5.91, 5.54, 32.24], [2.55, 1.83, 32.06], [1.59, 5.51, 31.38], [5.5, 1.79, 31.2], [3.97, 6.77, 31.05], [4.05, 4.14, 31.06], [0.25, 1.85, 30.53], [3.62, 1.85, 30.16], [6.77, 6.82, 29.9], [6.76, 4.14, 29.89], [1.85, 0.53, 29.79], [1.85, 3.19, 29.81], [5.01, 5.49, 29.57], [1.12, 5.48, 29.28], [4.68, 0.49, 28.75], [4.67, 3.2, 28.73], [3.14, 5.5, 28.39], [6.97, 1.87, 28.19], [5.93, 5.45, 27.53], [2.82, 1.8, 27.51], [1.07, 6.86, 27.47], [1.14, 4.14, 27.42], [4.98, 1.83, 26.93], [1.01, 1.89, 26.41], [4.12, 7.09, 26.15], [4.12, 3.77, 26.12], [6.49, 0.61, 25.67], [6.51, 3.12, 25.63], [2.25, 5.57, 26.19], [5.58, 5.44, 25.41], [1.88, 0.41, 25.0], [1.86, 3.28, 24.94], [0.46, 5.51, 24.92], [3.36, 5.47, 24.45]], "largest_force_eV_per_A": 0.109}, "notes_on_the_results": {"warnings": ["The slab of TlF₃ carries a field, by which its levels are put 0.44 eV lower at the interface than in its middle. The values are less sure for that.", "TlF₃'s bare levels, and so the dipole, are those of its partly filled plane, and may be far from a real surface's. So may the line-up, where the crystals hardly bond.", "In r²SCAN's narrower gaps the two crystals' bands overlap, so charge that passes between them may make the offsets too small.", "The calculated cell of TlF₃ differs in shape from its measured one by over 5%, so the fit and the strains may not be the real crystal's."]}, "run_times": ["structure search with the learned potential PET-MAD and D3 (136 atoms): 419 s on 16 vCPUs (Intel Xeon).", "r²SCAN+rVV10 potentials and edges of a bulk crystal in our DFT code, 2 runs (2 to 16 atoms): 5 to 6 s each on 16 vCPUs (AMD EPYC, Intel Xeon).", "HSE06 band edges of a bulk crystal in our DFT code, 2 runs (2 to 16 atoms): 6 to 10 s each on 16 vCPUs (AMD EPYC, Intel Xeon).", "r²SCAN+rVV10 relaxation of a slab in our DFT code, 3 runs (56 to 136 atoms): 25 to 812 s each on 16 vCPUs (AMD EPYC, Intel Xeon).", "r²SCAN+rVV10 single point of a slab in our DFT code, 3 runs (56 to 136 atoms): 27 to 226 s each on 16 vCPUs (AMD EPYC, Intel Xeon)."]}